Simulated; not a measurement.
{"formula": "CsRb3Cu2P2", "space_group": "Pm", "property": "effective masses", "method": {"name": "r²SCAN+rVV10 without spin–orbit coupling or phonons, as the bare bands' conductivity masses, averaged over each edge's carriers at 300 K", "program": "The DFT code and BoltzTraP2 26.3.1", "known_error": "In our tests against HSE06 with spin–orbit coupling, r²SCAN's mean masses were 8% off for the electrons of 12 semiconductors and 13% off for the holes of nine, which were mostly too light."}, "notes": ["A carrier's mass is the harmonic mean over directions.", "The distance to the next band is the least at one k-point, among the states within 0.1 eV of the edge.", "A density-of-states mass gives the effective density of states at 300 K, and can lie under the conductivity mass where a band isn't parabolic.", "The remaining notes are on the crystal's structure and ground state.", "The gap in r²SCAN+rVV10 is typically 20 to 30% too narrow, by our tests."], "values": {"electron_mass_mₑ": 0.44, "electron_masses_by_direction_mₑ": {"along b": 0.33, "at 2° from the normal to the bc plane": 0.5, "at 2° from c": 0.59}, "electron_density_of_states_mass_mₑ": 0.51, "effective_density_of_conduction_states_at_300_K_per_cm3": 9.1e+18, "conduction_bottom_at": "Γ", "distance_to_the_next_conduction_band_eV": 0.47, "hole_mass_mₑ": 2.1, "hole_masses_by_direction_mₑ": {"at 16° from a": 1.6, "along b": 1.8, "at 16° from the normal to the ab plane": 4.0}, "hole_density_of_states_mass_mₑ": 1.9, "effective_density_of_valence_states_at_300_K_per_cm3": 6.5e+19, "valence_top_at": "Γ", "distance_to_the_next_valence_band_eV": 0.52}, "structure": {"cell": {"a": 6.184, "b": 5.979, "c": 6.722, "beta": 109.26}, "sites": [["Cs", "1a", 0, 0, 0], ["Rb", "1a", 0.3483, 0, 0.6754], ["Rb", "1b", 0.0833, 0.5, 0.3527], ["Rb", "1b", 0.7417, 0.5, 0.6782], ["Cu", "2c", 0.5469, 0.2513, 0.1801], ["P", "1a", 0.7464, 0, 0.4125], ["P", "1b", 0.3427, 0.5, 0.9486]], "relaxed_in": "r²SCAN+rVV10", "starting_structure": "a calculated one from the Open Quantum Materials Database"}, "ground_state": {"method": "r²SCAN+rVV10", "program": "dft", "energy_above_hull_meV_per_atom": 5, "magnetic_order": "none"}, "run_times": {"this_property": ["r²SCAN+rVV10 single point with band energies, 5 runs (8 atoms, 36 k-points): from 14 s (bands at 77 k-points) to 25 s (bands at 286 k-points) on 16 vCPUs (Intel Xeon), summing to 97 s.", "BoltzTraP2, band interpolation and Boltzmann transport (8 atoms, 3 bands, 585 irreducible k-points): 8 s on 4 vCPUs (AMD EPYC).", "Together these used 26 vCPU-minutes."]}}